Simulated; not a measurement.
{"fragment": "cyclo[CH2CH2CH2CHCH]", "formula": "C5H8", "face": "tetragonal MoSi₂(110)", "about": "Part of a network of reactions for the thermal atomic layer deposition of MoSi2 on itself. The slab was cut from the crystal at rev-vdW-DF2's lattice (a = 3.215, c = 7.867 Å), and is 6.8 Å thick, with its lowest 50% of atoms held and Mo and Si outermost. In rev-vdW-DF2 its surface energy is 8% above that of the lowest face that was tried, (112), at chemical potentials midway between those of the film's equilibria with its two neighbouring solids. In rev-vdW-DF2's tests of this slab with Cl, CO and an adatom, a finer k-mesh than the energies' moved an energy of adsorption by up to 0.005 eV (0.2%), a wider cell (where the site was the same) by 0.007 eV (0.3%), and more held layers by 0.04 eV (2.1%), where the percentages are of those energies' mean size. The film is taken to be this form of the crystal, though it may grow in another, or be amorphous.", "method": "Plane-wave PAW DFT. rev-vdW-DF2 made the structures and vibrations, from starts that learned potentials proposed, and r²SCAN+rVV10, optB88-vdW and RPBE are single points on those structures. optB88-vdW is close kin to rev-vdW-DF2, so their agreement shows little, and RPBE has no dispersion, so it binds large fragments too weakly. A star marks what is adsorbed. Each fragment is alone in its cell on a clean face, where a film that grows is crowded and rough. Energies are electronic, with no zero-point energy unless they say so. The slab is Mo28Si56, with its lowest 42 atoms held, in a cell of 1.25 nm² by 25 Å, with a dipole correction. Its k-mesh is 2×2 shifted for structures and 3×3 for energies, which are extrapolated from a Gaussian smearing of 0.2 eV. Each energy had a search for lower electronic states. rev-vdW-DF2's also tested for a magnet, and the other methods have spin only where it found one. Free molecules and solids were relaxed in rev-vdW-DF2 too, in cells and meshes of their own, and each method has one cutoff for them and the slab. Atoms count as bonded within 1.22 times the sum of their covalent radii plus 0.1 Å, and hollows of different stacking aren't told apart. Wavenumbers are with the slab held still, so by the reduced mass the stretch of a bond to one of its atoms is too low, by up to about half where that atom is much the lighter.", "search": "The learned potential PET-MAD relaxed 112 starts, which were made by docking it at random sites. It then tried 96 changes to the lowest. Another learned potential relaxed 144 more starts. DFT relaxed 5 of the proposed structures.", "known_errors": ["Against 9 binding energies of H, O and small molecules on Ru, Rh and Ir, derived from measurements, the mean absolute error was 0.33 eV (29% of the mean size) in rev-vdW-DF2, 0.49 (43%) in r²SCAN+rVV10, 0.33 (29%) in optB88-vdW and 0.29 (25%) in RPBE. In rev-vdW-DF2, all of them were too strong. RPBE's error is mostly that of NH₃ and two alkanes, which it binds too weakly or not at all. In rev-vdW-DF2, 7 differences between them of over 0.2 eV (0.61 on average) were 25% off, and 100% had the right sign. So rev-vdW-DF2 missed our pass mark (0.2 eV and 25%, with differences under 50% off and 85% right in sign). Trends between faces are barely tested. No measured case had a halogen, a precursor or a large ligand, or was on Mo or a compound.", "A random 75 early fragments were searched again, about three times as hard and from another seed. In rev-vdW-DF2 that found a state over 0.1 eV lower (3% of a mean formation energy) in 6 of them, by at most 0.8 eV. The larger ones among them had had about 50 to 65 starts on PET-MAD, where later ones have 112."], "adsorption_energy_eV": {"reaction": "cyclo[CH2CH2CH2CHCH](g) → cyclo[CH2CH2CH2CHCH]*", "rev-vdW-DF2": -1.19, "r²SCAN+rVV10": -1.33, "optB88-vdW": -1.13, "RPBE": 0.13, "range": "1.46 eV, 154% of their mean size (0.20 eV without RPBE)", "signs": "differ, but only by RPBE's"}, "formation_energy_eV": {"reaction": "5 CH4(g) → cyclo[CH2CH2CH2CHCH]* + 6 H2(g)", "rev-vdW-DF2": 3.62, "r²SCAN+rVV10": 4.1, "optB88-vdW": 3.67, "RPBE": 5.5, "range": "1.88 eV, 45% of their mean size (0.48 eV without RPBE)", "signs": "agree"}, "desorption": {"about": "Whole, by detailed balance with an ideal gas, assuming that every collision sticks with no barrier, on 15 sites a nm². It may react sooner. The adsorbate's atoms vibrate harmonically on a rigid slab, with imaginary modes and those under 50 cm⁻¹ raised to that, which understates the entropy of what is loosely bound.", "°C": [200, 300, 400], "rev-vdW-DF2_zero_point_change_on_adsorbing_eV": -0.01, "free_energy_of_adsorption_at_10_Pa_eV": {"rev-vdW-DF2": [0.17, 0.46, 0.74], "r²SCAN+rVV10": [0.03, 0.32, 0.6], "optB88-vdW": [0.23, 0.51, 0.8]}, "log10_rate_constant_per_s": {"rev-vdW-DF2": [5.8, 8.0, 9.5], "r²SCAN+rVV10": [4.3, 6.7, 8.4], "optB88-vdW": [6.4, 8.5, 9.9], "range": [2.1, 1.8, 1.5]}, "unbound_at_this_structure_or_too_weakly_bound_for_a_rate_in": ["RPBE"]}, "in_rev-vdW-DF2": {"bonded": "C to 1 Mo and 1 Si; H to 1 Mo (×2); C to 1 Si", "bonds_to_the_slab_Å": {"C1–Si(s)": [1.98], "C1–Mo(s)": [2.6], "H2–Mo(s)": [2.08], "C3–Si(s)": [1.93], "H7–Mo(s)": [2.06]}, "own_bonds_Å": {"C1–H2": 1.15, "C1–C3": 1.52, "C3–C5": 1.53, "C5–C8": 1.54, "C1–C11": 1.56, "C8–C11": 1.55}, "bader_charge_e": -1.24, "bader_charges_e": {"C1": -0.61, "C3": -0.57, "C5": 0.03, "C8": 0.04, "C11": 0.03}, "work_function_eV": {"clean": 4.45, "with_it": 3.91}, "d_band_centre_of_the_bonded_atoms_when_clean_eV": -0.11, "largest_move_of_a_slab_atom_Å": 0.22, "wavenumbers_cm-1": "79 96 146 162 247 266 387 507 620 701 786 819 866 890 901 958 980 1032 1059 1065 1134 1159 1193 1230 1250 1265 1276 1313 1386 1428 1443 2441 2580 2867 2892 2947 2970 2993 2997", "poses_and_their_eV_above_it_on_the_structures_mesh": [["C to 1 Mo (×2)", -0.02], ["C to 1 Mo (×2)", -0.01], ["C to 1 Mo and 1 Si; H to 1 Mo (×2); C to 1 Si", 0.0], ["C to 1 Mo and 1 Si (×2); H to 1 Mo (×2); C to 1 Mo", 0.13]], "structure_Å": "C1 0.00 0.00 1.77; H2 -0.34 -1.09 1.87; C3 -1.20 0.93 1.92; H4 -1.98 0.48 2.57; C5 -0.61 2.16 2.61; H6 -1.37 2.82 3.06; H7 0.01 2.85 1.95; C8 0.39 1.57 3.62; H9 1.19 2.28 3.90; H10 -0.16 1.32 4.55; C11 0.95 0.27 2.98; H12 2.00 0.41 2.64; H13 0.95 -0.56 3.69; Si(s) 0.88 0.46 0.07; Mo(s) -0.87 -1.61 -0.08; Si(s) -1.86 1.05 0.11; Mo(s) 0.00 3.05 -0.10"}, "run_times": ["a search for a fragment's poses with the learned potential PET-MAD (97 atoms): 654 s on 16 vCPUs (Intel Xeon).", "relaxations with a learned potential, and not DFT (97 atoms): 21 s on one shared H100.", "rev-vdW-DF2 relaxation of a slab, 6 runs (84 to 97 atoms): 23 to 1,454 s each on 16 vCPUs (AMD EPYC, Intel Xeon).", "rev-vdW-DF2 single point on a slab, with a search for lower electronic states, 4 runs (84 to 97 atoms): 23 to 607 s each on 16 vCPUs (AMD EPYC, Intel Xeon).", "r²SCAN+rVV10 single point on a slab, with a search for lower electronic states, 2 runs (84 to 97 atoms): 89 to 162 s each on 16 vCPUs (AMD EPYC).", "optB88-vdW single point on a slab, with a search for lower electronic states, 2 runs (84 to 97 atoms): 34 to 61 s each on 16 vCPUs (AMD EPYC).", "RPBE single point on a slab, with a search for lower electronic states, 2 runs (84 to 97 atoms): 37 to 40 s each on 16 vCPUs (AMD EPYC).", "rev-vdW-DF2 force constants of an adsorbate by finite differences in the DFT code, 3 runs (97 atoms): 442 to 770 s each on 16 vCPUs (AMD EPYC, Intel Xeon)."]}